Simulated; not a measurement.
{"formula": "BiTaO4", "space_group": "P-1", "property": "orbital make-up of the electronic states", "method": {"name": "r²SCAN, with Löwdin's projections of the states", "program": "our DFT code", "known_error": "In our tests on 61 crystals, our DFT code and VASP agreed within 0.05 eV on a centre and 1 point on a share nine times in ten, but another choice of orbitals often changes a share by 10 to 60% of itself, and typically moves a centre by 0.1 eV, or by 0.3 for an early metal's d and 0.7 for a metal's p."}, "notes": ["Our DFT code projects the states on free atoms' orbitals, made orthogonal by Löwdin's method, and our own script averages over energy, so counts and shares are approximate.", "A shell's centre is the mean energy of the middle 80% of its filled states, over all its element's atoms, and its marks are the means around their 10% and 90% points. Its count includes its share of the bonds, so a formally empty shell has one too.", "What a shell has below the lowest energy that is counted, as in the 2s bands of N, O and F, is left out, so its count can be short.", "Energies are from the valence-band top, and states are counted down to −12 eV, or −17 for Bi 6s. A shell may have gaps between its marks, so its centre is a mean and needn't be a level. Weight in a distant band can pull a mark far out, and the centre too.", "The shares of the highest filled and the lowest empty state are means over any states that are degenerate with them. Those within 0.3 eV can differ, since a flatter band nearby can outweigh that state.", "The rest of the states lies in shells that aren't named, such as most elements' outer s, or in no orbital, as between the atoms. Most metals' empty p shells aren't projected on, so their neighbours' counts and shares take in part of that weight.", "These states are calculated without spin–orbit coupling, which would split Bi 6p and Ta 5d.", "The remaining notes are on the crystal's structure and ground state.", "A real form can lie above another if it is made at high pressure or temperature. DFT can also misrank two forms, as r²SCAN puts rutile above anatase, and hcp Co above bcc.", "With spin–orbit coupling a gap in r²SCAN is usually too narrow, so it needn't be nearer the real one than the gap without."], "caution": "The crystal's structure or ground state is in some doubt; see the notes after the results.", "values": {"filled_shells": {"Bi 6s": {"electrons_per_atom": 1.8, "centre_eV": -7.97, "lower_mark_eV": -9.9, "upper_mark_eV": -0.8}, "Bi 6p": {"electrons_per_atom": 1.2, "centre_eV": -3.71, "lower_mark_eV": -5.3, "upper_mark_eV": -1.4}, "Ta 5d": {"electrons_per_atom": 2.3, "centre_eV": -4.08, "lower_mark_eV": -5.5, "upper_mark_eV": -2.0}, "O 2p": {"electrons_per_atom": 4.9, "centre_eV": -2.74, "lower_mark_eV": -5.2, "upper_mark_eV": -0.9}}, "shares_within_0.3_eV_of_the_valence_band_top_percent": {"O 2p": 78, "Bi 6s": 14, "Bi 6p": 5, "Ta 5d": 2, "the rest": 2}, "shares_within_0.3_eV_of_the_conduction_band_bottom_percent": {"Ta 5d": 77, "Bi 6p": 10, "O 2p": 9, "the rest": 3}, "shares_of_the_highest_filled_state_percent": {"O 2p": 80, "Bi 6s": 14, "Bi 6p": 4, "Ta 5d": 1, "the rest": 2}, "shares_of_the_lowest_empty_state_percent": {"Ta 5d": 74, "Bi 6p": 17, "O 2p": 6, "the rest": 3}}, "structure": {"cell": {"a": 5.59, "b": 7.693, "c": 7.806, "alpha": 102.67, "beta": 90.16, "gamma": 93.49}, "sites": [["Bi", "2i", 0.2138, 0.1666, 0.384], ["Bi", "2i", 0.2675, 0.1188, 0.8786], ["Ta", "2i", 0.2584, 0.6749, 0.3097], ["Ta", "2i", 0.2753, 0.6569, 0.8084], ["O", "2i", 0.0448, 0.8478, 0.8551], ["O", "2i", 0.063, 0.8929, 0.327], ["O", "2i", 0.0576, 0.4556, 0.781], ["O", "2i", 0.2073, 0.6704, 0.5493], ["O", "2i", 0.3408, 0.6837, 0.0531], ["O", "2i", 0.4253, 0.4521, 0.2705], ["O", "2i", 0.4559, 0.1663, 0.6359], ["O", "2i", 0.4896, 0.1059, 0.1785]], "relaxed_in": "r²SCAN", "starting_structure": "a calculated one from the Materials Project"}, "ground_state": {"method": "r²SCAN", "program": "our DFT code", "energy_above_hull_meV_per_atom": 9, "magnetic_order": "none"}, "notes_on_the_results": {"notes": ["The remaining notes are on the crystal's structure and ground state.", "The crystal lies 9 meV per atom above another structure of this formula, a measured one (COD 1532721) in space group Pnna.", "Without spin–orbit coupling, a wide gap in r²SCAN of an oxide of Bi is typically within about 10% of the measured edge of absorption."]}, "run_times": {"this_property": ["Our DFT code, r²SCAN single point with density of states (24 atoms, 80 k-points, 640-point k-mesh for the density of states): 92 s on 16 vCPUs (AMD EPYC)."]}}